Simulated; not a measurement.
{"formula": "RbPbAs", "space_group": "P3m1", "property": "refractive index and optical absorption", "method": {"name": "r²SCAN with spin–orbit coupling, by independent particles, with the shift that would give HSE06's gap without the coupling, and without excitons, local fields or phonons", "program": "dft", "known_error": "In our tests it missed 15 measured gaps of compounds of Tl, Pb or Bi by 0.4 eV on average, mostly too low, and eight refractive indices were 4% too high."}, "notes": ["Each transition is smeared by 0.1 eV, which limits how well an onset is placed.", "The remaining notes are on the crystal's structure and ground state.", "The ground state's two gaps alone don't show whether spin–orbit coupling has inverted the bands.", "Without spin–orbit coupling, the gap in r²SCAN+rVV10 of a compound of Pb, Bi or Po can be far wider than the real one, as it is in PbTe and Bi₂Te₃.", "With spin–orbit coupling a gap in r²SCAN+rVV10 is usually too narrow, unless the bands are inverted, so it needn't be nearer the real one than the gap without."], "caution": "Some of these results are doubtful; see the notes after them.", "values": {"refractive_index_at_long_wavelengths": 3.43, "electronic_permittivity": 11.7, "refractive_index_at_589_nm": 3.41, "refractive_index_at_589_nm_by_polarisation": {"across c": 3.71, "along c": 2.72}, "birefringence_at_long_wavelengths": 0.617, "birefringence_at_589_nm": 0.981, "abbe_number": null, "onset_of_direct_absorption_at_1_per_μm_eV": 0.52, "onset_above_band_gap_eV": 0.07, "onset_of_direct_absorption_at_10_per_μm_eV": 1.41, "direct_absorption_at_589_nm_per_μm": 22, "efficiency_of_an_ideal_solar_cell_0.5_μm_thick_by_direct_absorption_percent": 11.6}, "structure": {"cell": {"a": 4.303, "c": 6.491}, "sites": [["Rb", "1a", 0, 0, 0], ["Pb", "1b", "1/3", "2/3", 0.446], ["As", "1c", "2/3", "1/3", 0.653]], "relaxed_in": "r²SCAN+rVV10", "starting_structure": "a calculated one from the Alexandria database"}, "ground_state": {"method": "r²SCAN+rVV10", "program": "dft", "energy_above_hull_meV_per_atom": 10, "magnetic_order": "none"}, "notes_on_the_results": {"notes": ["Every transition is moved up by 0.10 eV, which without the coupling would make the least direct gap 0.86 eV, as in HSE06. The coupling narrows r²SCAN's least direct gap by 0.34 eV, to 0.42 eV, which the shift makes 0.52 eV. It narrows r²SCAN's band gap by 0.21 eV, and the same change turns the 0.66 eV in HSE06 into 0.45 eV.", "Up to 8 eV, the mean ε₂, smoothed by 0.1 eV, has a peak of 12 at 3.6 eV.", "Light of 589 nm lies above the direct gap, so the index there is the real part of a complex one, which we haven't tested and which can change fast with the wavelength. The mean index doesn't rise from 656 nm to 486, where it is 3.42 and 3.29, so it has no Abbe number.", "Sunlight (AM1.5G) offers 66.8 mA/cm² above the band gap of 0.45 eV, of which a film 500 nm thick on a mirror, with no reflection at its front, absorbs 63.9 by direct transitions. With only the radiative loss of a perfect absorber with that gap, a film's efficiency would be 11.6%.", "Without the coupling, by the same functional and shift, absorption would reach 1 per μm at 0.86 eV, which is 0.20 eV above its band gap of 0.66 eV; at 589 nm the absorption would be 21 per μm and the index 3.45; a film's efficiency would be 18.3%.", "The coupling could be strong enough here to have inverted the bands, which this crystal's symmetry wouldn't show. If it has, this isn't an ordinary insulator's spectrum.", "The remaining notes are on the crystal's structure and ground state.", "The crystal lies 10 meV per atom above another structure of this formula, one from Alexandria in space group P6_3mc."]}, "run_times": {"this_property": ["r²SCAN single point, 2 runs (3 atoms): 6 s (108 k-points) and 21 s (450 k-points) on 4 vCPUs (Intel Xeon).", "r²SCAN single point with band energies, 4 runs (3 atoms, 245 k-points): from 9 s (bands at 42 k-points) to 28 s (bands at 161 k-points) on 4 vCPUs (Intel Xeon), summing to 84 s.", "HSE06 single point with band energies (3 atoms, 240 k-points, bands at 4 k-points): 33 s on 16 vCPUs (Intel Xeon).", "r²SCAN+SOC single point with band energies (3 atoms, 240 k-points, with a search for the band edges over many further k-points): 6 s on 16 vCPUs (Intel Xeon).", "r²SCAN+SOC ground state and band symmetries (3 atoms, 144 k-points): 12 s on 16 vCPUs (Intel Xeon).", "r²SCAN+SOC single point with independent-particle optics (3 atoms, 450 k-points, 28,800-point k-mesh for the optics, 76 bands): 5.4 min on 16 vCPUs (Intel Xeon).", "r²SCAN single point with independent-particle optics (3 atoms, 450 k-points, 28,800-point k-mesh for the optics, 38 bands): 50 s on 16 vCPUs (Intel Xeon).", "r²SCAN single point with independent-particle optics (3 atoms, 384 k-points, 38 bands, k·p interpolation between the k-points): 60 s on 4 vCPUs (Intel Xeon).", "Together these used 2.1 vCPU-hours."]}}